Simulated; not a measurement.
{"formula": "KCeSe4", "space_group": "P4/nbm", "property": "orbital make-up of the electronic states", "method": {"name": "r²SCAN+rVV10, with Löwdin's projections of the states", "program": "our DFT code", "known_error": "In our tests on 61 crystals, our DFT code and VASP agreed within 0.05 eV on a centre and 1 point on a share nine times in ten, but another choice of orbitals often changes a share by 10 to 60% of itself, and typically moves a centre by 0.1 eV, or by 0.3 for an early metal's d and 0.7 for a metal's p."}, "notes": ["Our DFT code projects the states on free atoms' orbitals, made orthogonal by Löwdin's method, and our own script averages over energy, so counts and shares are approximate.", "The remaining notes are on the crystal's structure and ground state.", "r²SCAN leaves the 4f electron of trivalent Ce at the Fermi level, which can make an insulator a metal. A partly filled 4f shell has several states in r²SCAN, and a calculation can end in one that is up to 0.1 eV per atom above the lowest.", "Beside the open 4f shell of trivalent Ce, Eu or Yb, the gap in r²SCAN+rVV10 usually opens at the 4f levels, and was 4 to 8 times too narrow in our tests on five oxides.", "r²SCAN+rVV10 can choose the wrong magnetic order, or give one to a crystal that really has none."], "caution": "The crystal's structure or ground state is in some doubt; see the notes after the results.", "values": {"filled_shells": null, "shares_of_the_band_edges_percent": null}, "structure": {"origin_choice": 2, "cell": {"a": 6.372, "c": 8.245}, "sites": [["K", "2a", 0.25, 0.25, 0], ["Ce", "2b", 0.25, 0.25, 0.5], ["Se", "8m", 0.1169, 0.8831, 0.2827]], "relaxed_in": "r²SCAN+rVV10", "starting_structure": "a calculated one from the Materials Project"}, "ground_state": {"method": "r²SCAN+rVV10", "program": "our DFT code", "energy_above_hull_meV_per_atom": 21, "magnetic_order": "antiferromagnetic", "kind_of_order_is_decided_in_this_method": false}, "notes_on_the_results": {"notes": ["A run for this analysis departs from the ground state's: a moment differs by 1.89 μB. So one of the two isn't converged, or they are in different states. For that reason its figures, which follow, don't count as the crystal's values. Filled states per atom, of the shells that this analysis covers, with their centre, and in brackets their mean energies around the 10% and the 90% mark: K 3p, 6.0 electrons at −14.16 eV (−14.39 to −14.07); Ce 5d, 1.9 electrons at −3.74 eV (−12.07 to −1.39); Ce 4f, 1.2 electrons at −0.24 eV (−2.00 to −0.01); Se 4p, 4.4 electrons at −3.08 eV (−5.43 to −1.32). Energies are from the valence-band top, and states are counted down to −12 eV, or −17 for K 3p, Ce 5d and Se 4p. A shell may have gaps between its marks, and a little weight in a distant band can pull either one far out. The d shell of Ce is wide enough to take in part of its neighbours' states, so its count can be too high. The highest energy at which K 3p holds most of the states is −13.98 eV, and the next band begins 1.75 eV above that.", "A run for this analysis departs from the ground state's: a moment differs by 1.89 μB. So one of the two isn't converged, or they are in different states. For that reason its figures, which follow, don't count as the crystal's values. States within 0.3 eV of the valence-band top: 91% Ce 4f, 6% Se 4p and 2% Ce 5d. The highest filled state itself is 86% Ce 4f, 10% Se 4p and 4% Ce 5d. The d shell of Ce is wide enough to take in part of its neighbours' states, so its share can be too high. States within 0.3 eV of the conduction-band bottom: 76% Ce 4f, 15% Se 4p, 5% Ce 5d and 4% in other orbitals. The lowest empty state itself is 44% Se 4p, 22% Ce 5d, 19% Ce 4f and 15% in other orbitals. The analysis covers only Ce 5d, Ce 4f and Se 4p, so any other shell, such as the s of K and Ce, counts among the other orbitals, however large its part.", "The remaining notes are on the crystal's structure and ground state.", "The magnetic order is undecided, since the lowest states are too close to rank with confidence.", "The gap depends on the order: in r²SCAN+rVV10 and on the same k-points, another state, with a net moment of 1.0 μB per formula unit, has a gap that is 0.16 eV narrower."]}, "run_times": {"this_property": ["Our DFT code, r²SCAN+rVV10 single point with density of states, 2 runs (24 atoms, 7×7×7 k-mesh for the density of states, spin-polarised): 6.0 min (4×4×4 k-mesh) and 12 min (6×6×6 k-mesh) on 16 vCPUs (AMD EPYC)."]}}